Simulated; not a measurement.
{"formula": "Zr2InBi2", "space_group": "P4/mbm", "property": "Bader charges", "method": {"name": "r²SCAN+rVV10, with Bader's analysis of the density", "program": "our DFT code", "known_error": "In our tests on over 100 crystals, our DFT code's and VASP's mean charges of an element differed by 0.01 e in the median, and by about 0.3 e at most, in perchlorates, where our DFT code's match a calculation with all the electrons."}, "notes": ["A Bader charge is not an oxidation state: in a salt it's usually smaller, and in an alloy it also counts how the atoms share the space.", "Our own script averages the atoms' charges, and gives any maximum of the density on a bond between two like atoms of a non-metal or metalloid to those atoms.", "Electrons between the atoms, as in an electride, count as an atom's unless the density has a maximum there.", "The values leave out spin–orbit coupling."], "values": {"mean_charges_e": {"Zr": 1.23, "In": -0.41, "Bi": -1.02}, "mean_basin_volumes_Å3": {"Zr": 17.0, "In": 27.8, "Bi": 31.9}}, "structure": {"cell": {"a": 7.94, "c": 3.985}, "sites": [["Zr", "4g", 0.1459, 0.6459, 0], ["In", "2a", 0, 0, 0], ["Bi", "4h", 0.3466, 0.8466, 0.5]], "relaxed_in": "r²SCAN+rVV10", "starting_structure": "a calculated one from the Alexandria database"}, "ground_state": {"method": "r²SCAN+rVV10", "program": "our DFT code", "energy_above_hull_meV_per_atom": 105, "magnetic_order": "none"}, "run_times": {"this_property": ["Our DFT code, r²SCAN+rVV10 single point with Bader charges (10 atoms, 350 k-points): 19 s on 4 vCPUs (AMD EPYC)."]}}